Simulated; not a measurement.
{"formula": "Cd2SnGeAs4", "space_group": "I-4", "property": "Seebeck coefficient against doping and temperature", "of": {"carriers": "electrons"}, "method": {"name": "Boltzmann equation at a constant relaxation time, on HSE06's bands with spin–orbit coupling, as our own script fitted them to its levels and r²SCAN's", "program": "The DFT code and BoltzTraP2 26.3.1", "known_error": "In our tests on five undoped semimetals at 300 K, it had the wrong sign in two, and missed the measured coefficients by 8 to 79 μV/K, while it gave another, Fe₂VAl, a false gap of about 1 eV. In later tests with the DFT code on ScAs and WSi₂, whose bands overlap by over 1 eV, it had the right signs, and missed their small coefficients by up to 7 μV/K. In our tests on 16 doped crystals with gaps under 1 eV in r²SCAN, it missed 66 measured coefficients by 20 μV/K in the median, and nine in ten by under 70."}, "notes": ["BoltzTraP2 interpolated the bands from 171 k-points that symmetry leaves distinct, and misses further points near the edges by about 3 meV.", "Each mass is that of one parabolic band with as many electrons and the same conductivity or Seebeck coefficient. Those are of the electrons alone, and count the undoped crystal's own among them.", "The values without an axis are for grains of all orientations side by side.", "While one sign of carrier conducts, the coefficient depends on how the relaxation time changes with energy, and not on its length. The second set of values has scattering in proportion to the density of states, which in doped crystals missed measurements by more, nearly always falling short, and sometimes had the wrong sign.", "The highest power factor is sought among the dopings of 10¹⁷ to 10²¹ per cm³ that give the coefficient the carriers' own sign, and leave the Fermi level within 0.5 eV of the gap.", "Doping only moves the Fermi level in the static crystal's bands, which is crude at 10²¹ per cm³. Phonon drag and polarons are left out, and whether the crystal can be so doped or so heated isn't calculated."], "caution": "Some of these results are doubtful; see the notes after them.", "values": {"net_doping_per_cm3": [1e+18, 1e+19, 1e+20, 1e+21], "seebeck_coefficient_microvolt_per_K": {"300 K": [-106, -34, null, null], "600 K": [-184, -70, null, null], "900 K": [-198, -104, null, null]}, "seebeck_coefficient_with_scattering_by_density_of_states_microvolt_per_K": {"300 K": [-55, -3, null, null], "600 K": [-114, -11, null, null], "900 K": [-144, -27, null, null]}, "seebeck_coefficient_by_axis_microvolt_per_K": {"a": {"300 K": [-107, -35, null, null], "600 K": [-185, -71, null, null], "900 K": [-200, -106, null, null]}, "c": {"300 K": [-104, -33, null, null], "600 K": [-181, -68, null, null], "900 K": [-195, -102, null, null]}}, "conductivity_over_relaxation_time_1e18_per_ohm_m_s": {"300 K": [0.6, 3.6, null, null], "600 K": [0.53, 3.5, null, null], "900 K": [0.59, 3.3, null, null]}, "conductivity_over_relaxation_time_by_axis_1e18_per_ohm_m_s": {"a": {"300 K": [0.56, 3.5, null, null], "600 K": [0.5, 3.4, null, null], "900 K": [0.56, 3.1, null, null]}, "c": {"300 K": [0.67, 3.9, null, null], "600 K": [0.58, 3.7, null, null], "900 K": [0.64, 3.5, null, null]}}, "undoped_seebeck_coefficient_microvolt_per_K": {"300 K": -496, "600 K": -261, "900 K": -173}, "undoped_seebeck_coefficient_with_scattering_by_density_of_states_microvolt_per_K": {"300 K": -646, "600 K": -308, "900 K": -195}, "undoped_seebeck_coefficient_by_axis_microvolt_per_K": {"a": {"300 K": -536, "600 K": -264, "900 K": -174}, "c": {"300 K": -436, "600 K": -257, "900 K": -171}}, "undoped_conductivity_over_relaxation_time_1e18_per_ohm_m_s": {"300 K": 0.00037, "600 K": 0.052, "900 K": 0.34}, "undoped_conductivity_over_relaxation_time_by_axis_1e18_per_ohm_m_s": {"a": {"300 K": 0.00034, "600 K": 0.049, "900 K": 0.32}, "c": {"300 K": 0.00044, "600 K": 0.058, "900 K": 0.37}}, "undoped_carriers_of_each_sign_per_cm3": {"300 K": 450000000000000.0, "600 K": 8e+16, "900 K": 6.4e+17}, "fermi_level_above_the_conduction_band_bottom_eV": {"300 K": [0.09, 0.31, null, null], "600 K": [0.05, 0.3, null, null], "900 K": [0.02, 0.27, null, null]}, "conductivity_mass_in_electron_masses": {"300 K": [0.047, 0.078, null, null], "600 K": [0.054, 0.081, null, null], "900 K": [0.064, 0.087, null, null]}, "seebeck_mass_in_electron_masses": {"300 K": [0.039, 0.053, null, null], "600 K": [0.042, 0.055, null, null], "900 K": [0.047, 0.059, null, null]}, "highest_power_factor_over_relaxation_time_1e10_W_per_m_K2_s": {"300 K": 0.68, "600 K": 1.9, "900 K": 3.6}, "doping_at_that_power_factor_per_cm3": {"300 K": 6e+17, "600 K": 2e+18, "900 K": 8e+18}, "seebeck_coefficient_at_that_power_factor_microvolt_per_K": {"300 K": -133, "600 K": -129, "900 K": -114}, "gap_of_these_bands_eV": 0.39}, "structure": {"cell": {"a": 6.034, "c": 11.614}, "sites": [["Cd", "2a", 0, 0, 0], ["Cd", "2c", 0, 0.5, 0.25], ["Sn", "2b", 0, 0, 0.5], ["Ge", "2d", 0, 0.5, 0.75], ["As", "8g", 0.2337, 0.264, 0.6306]], "relaxed_in": "r²SCAN+rVV10", "starting_structure": "a calculated one from the Materials Project"}, "ground_state": {"method": "r²SCAN+rVV10", "program": "dft", "energy_above_hull_meV_per_atom": 3, "magnetic_order": "none"}, "notes_on_the_results": {"notes": ["The bands are r²SCAN's, corrected by a fit to HSE06's own levels at 35 k-points. Near the edges the fit misses a point that is left out of it by about 4 meV, on average.", "The bands have a gap of 0.39 eV, against a gap of 0.02 eV in r²SCAN with spin–orbit coupling. HSE06 was made self-consistent on a thin k-mesh, which can widen a narrow gap by about 0.05 eV.", "Within 0.3 eV of their bottom, the conduction bands have minima at Γ (one valley).", "The undoped crystal's own electrons and holes change the coefficient by 10 μV/K or more up to 10¹⁸ per cm³ at 900 K, and the second set's often at heavier doping and lower temperature too. Those values hang on the gap, and on giving electrons and holes the same relaxation time.", "The undoped values hang on the gap, and the coefficient above all on the assumption that electrons and holes have the same relaxation time. At 300 and 600 K they hold only for a perfect crystal, since a real one's defects can outnumber so few carriers.", "A null Seebeck coefficient at one doping is where the Fermi level would lie over 0.5 eV beyond the gap, which wasn't calculated.", "The remaining notes are on the crystal's structure and ground state.", "In r²SCAN+rVV10, a gap as narrow as this crystal's is often half the real one, or less."]}, "run_times": {"this_property": ["r²SCAN single point, 2 runs (8 atoms): 9 s (4×4×4 k-mesh) and 27 s (432 k-points) on 4 vCPUs (AMD EPYC).", "r²SCAN single point with band energies (8 atoms, 200 k-points, bands at 162 k-points): 14 s on 16 vCPUs (AMD EPYC).", "r²SCAN single point with band energies, 2 runs (8 atoms, 200 k-points, bands at 3 k-points): 14 to 16 s each on 4 vCPUs (AMD EPYC).", "r²SCAN+SOC single point with band energies, 6 runs (8 atoms, 245 k-points): from 17 s (bands at 3 k-points) to 50 s (bands at 82 k-points) on 16 vCPUs (AMD EPYC), summing to 3.0 min.", "Gaussian-process model of a hybrid's correction to the bands, 3 runs: 1 to 2 s each on 4 vCPUs (AMD EPYC), summing to 4 s.", "HSE06+SOC single point with band energies, 2 runs (8 atoms, 16 k-points, light settings): 4.0 min (bands at 18 k-points) and 5.1 min (bands at 12 k-points) on 16 vCPUs.", "BoltzTraP2, band interpolation and Boltzmann transport (8 atoms, 10 bands, 171 irreducible k-points): 11 s on 4 vCPUs (AMD EPYC).", "BoltzTraP2, band interpolation and search for valleys (8 atoms, 10 bands, 171 irreducible k-points): 10 s on 4 vCPUs (AMD EPYC).", "Together these used 3.4 vCPU-hours."]}}